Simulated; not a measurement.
{"formula": "KH3Se2O6", "space_group": "Pbcn", "property": "relaxed structure and ground state", "method": {"name": "r²SCAN", "program": "dft", "in_general": "The crystal is relaxed with density functional theory in a plane-wave PAW code, using r²SCAN, a meta-GGA functional, with spin. DFT starts from a learned potential's guess (PET-MAD or PET-OMat) where that lies near the starting structure, and from the starting structure too where the guess goes far. A few collinear magnetic orders are tried wherever a moment survives, and the relaxation keeps the starting symmetry unless such an order lowers it. All this is at 0 K, for perfectly ordered crystals, without zero-point energy, spin–orbit coupling, a Hubbard U or long-range dispersion forces.", "caveats": ["In the real crystal, the H of each of the shortest hydrogen bonds lies in one of two places at random. Here it lies midway between them."]}, "structure": {"cell": {"a": 16.124, "b": 6.234, "c": 6.336}, "sites": [["K", "4c", 0, 0.187, 0.25], ["H", "4c", 0, 0.6217, 0.25], ["H", "8d", 0.172, 0.0656, 0.5351], ["Se", "8d", 0.1488, 0.3135, 0.7958], ["O", "8d", 0.0635, 0.3885, 0.6481], ["O", "8d", 0.1101, 0.1083, 0.9322], ["O", "8d", 0.2066, 0.1854, 0.5963]], "relaxed_in": "r²SCAN", "starting_structure": "a calculated one from the Materials Project", "before_relaxation": {"space_group": "Pbcn", "cell": {"a": 16.252, "b": 6.403, "c": 6.478}, "sites": [["K", "4c", 0, 0.1886, 0.25], ["H", "4c", 0, 0.6233, 0.25], ["H", "8d", 0.172, 0.0585, 0.531], ["Se", "8d", 0.1502, 0.308, 0.7908], ["O", "8d", 0.0634, 0.3866, 0.6491], ["O", "8d", 0.1112, 0.1091, 0.9328], ["O", "8d", 0.2069, 0.1785, 0.5914]]}}, "values": {"volume_Å3_per_atom": 13.27, "density_g_per_cm3": 3.09, "formation_energy_eV_per_atom": -1.095, "cohesive_energy_eV_per_atom": 3.59, "band_gap_eV": 5.17, "least_direct_gap_eV": 5.17, "magnetic_order": "none"}, "notes_on_the_results": {"notes": ["Relaxed KH₃Se₂O₆: space group Pbcn, 48 atoms in the primitive cell, 13.27 Å³ per atom, 3.09 g/cm³", "Neighbours: K has 8 O at 2.73 to 3.00 Å. H1 has 2 O at 1.21 Å (174° apart). H2 has 1 O at 1.01 Å, and faces 1 O at 1.61 Å (O–H···O 174°). Se has 3 O (1 at 1.67, 1 at 1.73 and 1 at 1.76 Å) [SeO₃ trigonal pyramid]. O1 has 1 H at 1.21 Å, 1 Se at 1.73 Å and 2 K at 2.91 and 3.00 Å. O2 has 1 H at 1.61 Å on another atom, 1 Se at 1.67 Å and 2 K at 2.73 and 2.81 Å. O3 has 1 H at 1.01 Å and 1 Se at 1.76 Å. The shortest K–K distance is 3.93 Å.", "The strongest bonds, judged by their lengths, form layers, and the shortest contact between those is Se–O at 3.01 Å.", "Formation energy: −1.095 eV per atom, from bcc K (space group Im-3m), H₂ molecules, trigonal Se (space group P3_121) and O₂ molecules.", "Magnetism: no moments survive from a start with parallel spins.", "Band gap (r²SCAN): 5.17 eV, direct, at Γ."]}, "run_times": {"this_calculation": ["The learned potential PET-MAD, first guess at the structure, which DFT may not use (48 atoms): 16 s on 4 vCPUs (AMD EPYC).", "r²SCAN single point (48 atoms, 18 k-points, spin-polarised): 38 s on 16 vCPUs (AMD EPYC).", "r²SCAN relaxation, 2 runs (48 atoms): 16 s (18 k-points, 9 steps) and 31 s (60 k-points, 2 steps) on 16 vCPUs (AMD EPYC).", "r²SCAN single point with band energies, 2 runs (48 atoms, 18 k-points): 9 s (bands at 4 k-points) and 49 s (bands at 36 k-points) on 16 vCPUs.", "Together these used 39 vCPU-minutes."]}}